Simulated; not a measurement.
{"formula": "RbCuF3", "space_group": "P4/mbm", "property": "relaxed structure and formation energy", "method": {"name": "r²SCAN", "program": "dft", "known_error": "On oxides and halides in our tests, it missed measured formation enthalpies by 0.07 eV per atom and volumes by 1% on average. Its competing phases and elements may have used any of our builds. Put on one zero, their energies agreed within 0.13 meV per atom in nine of ten, but about one magnetic run in fifty ended in another state."}, "notes": ["A learned potential took the relaxation's first steps, and DFT finished it. No distortion of lower symmetry was looked for, except any that an order of spins or orbitals brings, so the crystal may be unstable against one.", "The hull is built from a list of measured and predicted phases of these elements, in the same method. Most of those were relaxed by a learned potential and then loosely by DFT, which in a few left the potential's cell as it was.", "In our tests the cohesive energies of 22 transition metals missed by 0.4 eV per atom on average, and a compound carries its elements' errors in proportion.", "A label such as F1 counts that element's sites, in the structure's order.", "The formation energy is relative to bcc Rb, fcc Cu and F₂ molecules.", "Its gap is called direct or indirect in the zone of the magnetic cell, which is twice as large as the crystal's primitive cell and folds its bands.", "r²SCAN can choose the wrong magnetic order, or give one to a crystal that really has none."], "caution": "Some of these results are doubtful; see the notes after them.", "values": {"formation_energy_eV_per_atom": -2.38, "energy_above_hull_meV_per_atom": 0, "cohesive_energy_eV_per_atom": 3.84, "band_gap_eV": 1.51, "gap_is_direct": false, "least_direct_gap_eV": 1.63, "density_g_per_cm3": 4.82, "volume_Å3_per_atom": 14.19, "magnetic_order": "antiferromagnetic", "kind_of_order_is_decided_in_this_method": true, "net_moment_μB_per_formula_unit": 0.0, "dimensions_of_bonding": 3, "is_polar": false, "nearest_neighbours_Å": {"Cu–F": 1.88, "Rb–F": 2.9}, "neighbours": {"Rb": "12 F (8 at 2.90 and 4 at 3.00 Å) [RbF₁₂ cuboctahedron]", "Cu": "6 F (2 at 1.88, 2 at 1.97 and 2 at 2.37 Å) [CuF₆ octahedron, uneven bonds]", "F1": "2 Cu at 1.97 Å (180° apart) and 4 Rb at 3.00 Å", "F2": "2 Cu at 1.88 and 2.37 Å (180° apart) and 4 Rb at 2.90 Å"}, "shortest_distances_of_other_pairs_Å": {"Rb–Cu": 3.59, "Rb–Rb": 3.93, "Cu–Cu": 3.93}, "lowest_mixture_of_other_formulas": [{"formula": "Rb2CuF4", "space_group": "Cmce", "share_of_atoms": 0.7, "formation_energy_eV_per_atom": -2.547, "structure_is_by_analogy": true}, {"formula": "CuF2", "space_group": "P2_1/c", "share_of_atoms": 0.3, "formation_energy_eV_per_atom": -1.833, "structure_is_from": "the Materials Project"}], "energy_above_that_mixture_meV_per_atom": -46}, "structure": {"cell": {"a": 6.008, "c": 3.932}, "sites": [["Rb", "2a", 0, 0, 0], ["Cu", "2c", 0, 0.5, 0.5], ["F", "2d", 0, 0.5, 0], ["F", "4h", 0.2209, 0.7209, 0.5]], "relaxed_in": "r²SCAN", "before_relaxation": {"source": "a guess, made by putting other elements into another crystal's structure, and relaxing or resizing it with learned potentials", "space_group": "P4/mbm", "cell": {"a": 6.077, "c": 3.88}, "sites": [["Rb", "2a", 0, 0, 0], ["Cu", "2c", 0, 0.5, 0.5], ["F", "2d", 0, 0.5, 0], ["F", "4h", 0.2174, 0.7174, 0.5]]}}, "notes_on_the_results": {"notes": ["Through its 6 F, Cu shares corners with 6 Cu (Cu–F–Cu 180°). That count leaves out Rb.", "Another structure of this formula, one from the Materials Project in space group I4/mcm, is level with the crystal, and has nearly the same volume.", "The relaxed crystal is itself among the listed phases, one built by analogy with a form of KCuF₃.", "Without a U, the gap in r²SCAN of a compound with moments on an open d shell can be several times too narrow."]}, "run_times": {"relaxation_and_ground_state": ["The learned potential PET-MAD, first guess at the structure, which DFT may not use (10 atoms): 16 s on 4 vCPUs (AMD EPYC).", "r²SCAN single point, 15 runs: from 6 s (10 atoms, 72 k-points, spin-polarised) to 34 s (20 atoms, 64 k-points, spin-polarised, light settings) on 4 vCPUs (Intel Xeon), summing to 4.1 min.", "r²SCAN single point (20 atoms, 150 k-points, spin-polarised): 10 s on 16 vCPUs (Intel Xeon).", "r²SCAN relaxation (10 atoms, 128 k-points, spin-polarised, 4 steps): 21 s on 4 vCPUs (Intel Xeon).", "r²SCAN relaxation (20 atoms, 36 k-points, spin-polarised, 5 steps): 8 s on 16 vCPUs (Intel Xeon).", "r²SCAN single point with band energies, 2 runs (20 atoms, 150 k-points, spin-polarised): 21 s (bands at 44 k-points) and 60 s (bands at 45 k-points) on 16 vCPUs (Intel Xeon).", "Together these used 45 vCPU-minutes."]}}